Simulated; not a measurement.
{"material": "amorphous Ta₀.₉Sc₀.₁O₂.₄ on monolayer WS₂", "family": "amorphous insulators on monolayer channels", "design": {"channel": "WS2", "host": "Ta", "guest": "Sc", "share": 0.1, "nitrogen": 0}, "what": "one periodic stack of amorphous Ta₀.₉Sc₀.₁O₂.₄ and monolayer WS₂, with two interfaces", "formula": "Sc3Ta29W12H8O81S24", "method": "A stack is periodic, with one perfect trigonal prismatic sheet of 12 formula units between the two faces of a film of the insulator. The film was melted and quenched alone by the learned potential PET-MAD, with every mass set to 25 u, and four hydrogens on each face, which extra anions balance (two H₂O in an oxide). Restraints kept it within 21 Å, the anions apart, and each hydrogen on an anion near its face. That potential, with D3's dispersion, laid the sheet on the film and set the stack's height. Then r²SCAN+rVV10 relaxed its atoms for up to about eight steps at Γ, and r²SCAN at one other k-point lined up the sheet and the film's middle by the potentials at their atoms. The insulator's edges are medians over 6 cells of the glass alone, which PET-MAD quenched and r²SCAN relaxed. They are from PBE0 with 1/ε∞ of exact exchange, in one snapshot of PET-MAD's zero-point and 300 K vibrations. The sheet is cut from the 2H crystal, as r²SCAN+rVV10 relaxes that. Its edges are the free sheet's in HSE06, each moved as spin–orbit coupling moves r²SCAN's. The code is our DFT code, but for the crystal, the spin–orbit shifts and the glass's ε∞, which are VASP's.", "check_against_measurements": {"summary": "This method failed its check, against 20 barriers for holes by photoemission on MoS₂ and WS₂ of one or more layers. A change of insulator was 1.31 eV off (root mean square), where 0.5 was allowed and predicting no change gives 1.28. The values were 1.0 eV off, and the worst, one each of TiO₂ and ZnO, 2.5 eV. Three changes of channel on silica were 0.95 eV off, against 0.57. Six conduction edges by internal photoemission were from 0.4 eV too low to 1.4 eV too high. These figures are from before hydrogen was tethered to the anions in the melt. The channel's gap, which the barrier for electrons subtracts, is unchecked, as are the density, the permittivity and the bonds.", "properties": {}}, "caveats": ["The barriers rest on the dipoles of the film's faces, which the potential and the assumed amount of hydrogen set, and the standard errors leave that out. The potential feels no long-range field, and nothing keeps a film unpolarised. So a stack's barriers are for the film's middle, between faces whose own can differ by 2 eV. An insulator that is grown on a sheet may meet it quite differently, and its screening of the sheet's gap isn't included.", "A stack has a gap if r²SCAN gives it over 0.3 eV at its one k-point. The others are averaged in, and the mean is unsound if they are the majority.", "By our own rule, a cell is partly crystallised if its cations' strongest Bragg peak is over half a perfect crystal's. Glassy ones have 0.15 to 0.4 of it, and some lie between.", "The hybrid's gaps of these glasses can miss those of real films by about 2 eV either way. Silica's is 9.9 eV against a measured 8.9 (Afanas'ev and Stesmans, 2000).", "The quick quench leaves defects in some films, such as molecules of water, or silicon with under four anions."], "this_stack": {"electron_barrier_ev": 0.803, "hole_barrier_ev": 2.678, "r2scan_gap_at_one_k_point_ev": 2.464}, "mean_of_all_stacks": {"electron_barrier_ev": 0.782, "hole_barrier_ev": 2.702, "percent_with_a_gap": 100.0}, "partly_crystallised": false, "strongest_bragg_peak_of_the_cations": 0.31, "closest_pair_across_without_hydrogen": {"atoms": "S–O", "angstrom": 2.97}, "hydrogens_on_no_anion": 0, "oxygens_with_two_or_more_hydrogens": 0, "quench_ps": 13.8, "structure_from_learned_potential": {"lattice_angstrom": [[10.97, 0.0, 0.0], [-5.485, 9.5, 0.0], [0.0, 0.0, 26.345]], "sites_fractional": [["W", 0.1556, 0.6527, 0.0568], ["S", 0.8224, 0.3184, 0.9977], ["S", 0.8228, 0.3207, 0.1161], ["W", 0.3216, 0.985, 0.0572], ["S", 0.9894, 0.6533, 0.9972], ["S", 0.9889, 0.653, 0.1159], ["W", 0.1556, 0.1521, 0.0577], ["S", 0.8226, 0.8204, 0.9978], ["S", 0.8225, 0.8185, 0.1163], ["W", 0.322, 0.4859, 0.0573], ["S", 0.9887, 0.1516, 0.9988], ["S", 0.989, 0.1534, 0.1169], ["W", 0.4884, 0.8192, 0.0569], ["S", 0.1557, 0.4855, 0.9981], ["S", 0.1558, 0.4865, 0.1164], ["W", 0.4889, 0.3194, 0.0573], ["S", 0.1564, 0.9872, 0.9978], ["S", 0.155, 0.9848, 0.1162], ["W", 0.6562, 0.6529, 0.0568], ["S", 0.3212, 0.3187, 0.9985], ["S", 0.3226, 0.3197, 0.1166], ["W", 0.8217, 0.9854, 0.0578], ["S", 0.4888, 0.6521, 0.9977], ["S", 0.4895, 0.6527, 0.1161], ["W", 0.6565, 0.1526, 0.0575], ["S", 0.3223, 0.8198, 0.9975], ["S", 0.3218, 0.8189, 0.1162], ["W", 0.8225, 0.4861, 0.0565], ["S", 0.4896, 0.1517, 0.9988], ["S", 0.489, 0.1528, 0.1162], ["W", 0.9891, 0.8194, 0.0566], ["S", 0.6548, 0.4854, 0.9975], ["S", 0.6561, 0.4864, 0.116], ["W", 0.9889, 0.3195, 0.0573], ["S", 0.6561, 0.9865, 0.9981], ["S", 0.6544, 0.985, 0.1165], ["O", 0.8311, 0.7279, 0.8837], ["O", 0.3319, 0.7004, 0.5359], ["O", 0.7099, 0.8738, 0.5755], ["O", 0.5399, 0.5414, 0.365], ["O", 0.3052, 0.5625, 0.3711], ["Ta", 0.9326, 0.3963, 0.6667], ["Ta", 0.6541, 0.545, 0.5294], ["O", 0.2197, 0.0144, 0.412], ["O", 0.0341, 0.2629, 0.7986], ["O", 0.2335, 0.1034, 0.2249], ["O", 0.1209, 0.9143, 0.3131], ["O", 0.0767, 0.9045, 0.8761], ["Ta", 0.3728, 0.7588, 0.3657], ["O", 0.8619, 0.2663, 0.607], ["O", 0.3548, 0.7783, 0.6371], ["O", 0.9231, 0.1067, 0.5598], ["Ta", 0.0562, 0.6278, 0.7815], ["Ta", 0.8484, 0.9707, 0.3404], ["Ta", 0.9551, 0.6153, 0.4996], ["O", 0.9019, 0.6619, 0.3588], ["O", 0.4865, 0.0071, 0.7192], ["O", 0.9741, 0.5322, 0.7239], ["O", 0.2798, 0.2453, 0.6125], ["O", 0.7002, 0.5338, 0.2651], ["O", 0.2083, 0.8318, 0.7763], ["O", 0.3202, 0.0911, 0.8237], ["O", 0.9654, 0.7517, 0.7878], ["O", 0.3827, 0.5453, 0.6102], ["O", 0.2178, 0.7798, 0.3708], ["Ta", 0.9485, 0.7429, 0.6276], ["O", 0.5668, 0.1274, 0.4222], ["O", 0.4971, 0.8479, 0.4163], ["Sc", 0.3812, 0.1699, 0.5735], ["O", 0.0132, 0.4877, 0.4992], ["O", 0.89, 0.5233, 0.8241], ["Ta", 0.1327, 0.9435, 0.8112], ["O", 0.3447, 0.2076, 0.5036], ["Ta", 0.6679, 0.0325, 0.4516], ["O", 0.8125, 0.7239, 0.5094], ["O", 0.7555, 0.479, 0.4911], ["Ta", 0.3345, 0.534, 0.5436], ["O", 0.9037, 0.2507, 0.7113], ["O", 0.532, 0.7219, 0.697], ["O", 0.1681, 0.3757, 0.5323], ["O", 0.0556, 0.0387, 0.7785], ["O", 0.0093, 0.6881, 0.564], ["O", 0.3126, 0.3451, 0.8131], ["Ta", 0.5262, 0.187, 0.7135], ["O", 0.7521, 0.9227, 0.4762], ["O", 0.6177, 0.1535, 0.3201], ["Ta", 0.4335, 0.8877, 0.5699], ["O", 0.0963, 0.1731, 0.6939], ["O", 0.0772, 0.3017, 0.8981], ["O", 0.0487, 0.0333, 0.4895], ["O", 0.1119, 0.8219, 0.6641], ["O", 0.464, 0.8455, 0.3056], ["Ta", 0.5997, 0.0279, 0.2713], ["O", 0.8604, 0.5208, 0.6356], ["O", 0.3224, 0.9653, 0.5689], ["O", 0.4144, 0.2877, 0.4055], ["Ta", 0.1876, 0.4057, 0.8417], ["Ta", 0.2034, 0.1032, 0.295], ["Ta", 0.9581, 0.129, 0.7467], ["O", 0.445, 0.9877, 0.2245], ["O", 0.6066, 0.4714, 0.8458], ["O", 0.7142, 0.3216, 0.6887], ["Ta", 0.8743, 0.9243, 0.5261], ["Ta", 0.6473, 0.4099, 0.6351], ["Ta", 0.7743, 0.0413, 0.612], ["O", 0.7131, 0.1583, 0.2176], ["O", 0.6977, 0.6831, 0.7753], ["O", 0.8243, 0.7453, 0.6814], ["Sc", 0.9568, 0.3006, 0.5325], ["O", 0.5408, 0.966, 0.5108], ["Ta", 0.3442, 0.4089, 0.3741], ["Ta", 0.2889, 0.2763, 0.6807], ["O", 0.3312, 0.5288, 0.8855], ["O", 0.9589, 0.8887, 0.589], ["Ta", 0.5303, 0.2203, 0.3713], ["O", 0.524, 0.4178, 0.6803], ["O", 0.5722, 0.3602, 0.5646], ["O", 0.7454, 0.7733, 0.3246], ["O", 0.0247, 0.095, 0.308], ["O", 0.8056, 0.1943, 0.4822], ["O", 0.1483, 0.5457, 0.8187], ["O", 0.1224, 0.4867, 0.6492], ["O", 0.4495, 0.2558, 0.9014], ["Ta", 0.4433, 0.2877, 0.8305], ["O", 0.4875, 0.5396, 0.5059], ["O", 0.7072, 0.5995, 0.5975], ["Ta", 0.7835, 0.6204, 0.8263], ["O", 0.3062, 0.444, 0.7086], ["Ta", 0.7159, 0.7998, 0.7201], ["O", 0.3315, 0.1473, 0.7142], ["O", 0.5064, 0.2009, 0.637], ["Ta", 0.7168, 0.5885, 0.3339], ["O", 0.8118, 0.985, 0.6735], ["Sc", 0.2872, 0.855, 0.7007], ["Ta", 0.3282, 0.6092, 0.6755], ["Ta", 0.2161, 0.1499, 0.4531], ["O", 0.9531, 0.9197, 0.3878], ["O", 0.2798, 0.3106, 0.3154], ["O", 0.6758, 0.4025, 0.3606], ["O", 0.7468, 0.9897, 0.282], ["O", 0.7714, 0.0412, 0.3867], ["O", 0.5594, 0.2744, 0.7784], ["O", 0.2508, 0.6673, 0.7265], ["Ta", 0.0677, 0.8329, 0.3821], ["O", 0.0465, 0.7482, 0.4494], ["O", 0.7869, 0.9625, 0.7653], ["O", 0.196, 0.2985, 0.4231], ["O", 0.3783, 0.1389, 0.3222], ["O", 0.5917, 0.0148, 0.6121], ["H", 0.2933, 0.066, 0.2143], ["H", 0.8086, 0.1791, 0.2134], ["H", 0.4773, 0.0334, 0.192], ["H", 0.6942, 0.4476, 0.2538], ["H", 0.9405, 0.811, 0.8856], ["H", 0.9877, 0.2196, 0.8912], ["H", 0.3995, 0.5784, 0.9116], ["H", 0.5204, 0.3349, 0.9204]]}, "structure_after_r2scan": {"lattice_angstrom": [[10.97, 0.0, 0.0], [-5.485, 9.5, 0.0], [0.0, 0.0, 26.345]], "sites_fractional": [["W", 0.1307, 0.6301, 0.0579], ["S", 0.7975, 0.2961, 0.998], ["S", 0.799, 0.299, 0.1169], ["W", 0.2967, 0.9626, 0.0582], ["S", 0.9648, 0.631, 0.9979], ["S", 0.9635, 0.6296, 0.1172], ["W", 0.1308, 0.1299, 0.0583], ["S", 0.7976, 0.7981, 0.9988], ["S", 0.7975, 0.7961, 0.118], ["W", 0.2971, 0.4634, 0.058], ["S", 0.9631, 0.1284, 0.9991], ["S", 0.9644, 0.1308, 0.118], ["W", 0.464, 0.7973, 0.0582], ["S", 0.131, 0.464, 0.9983], ["S", 0.1307, 0.4636, 0.1176], ["W", 0.4638, 0.2972, 0.0579], ["S", 0.131, 0.9637, 0.9984], ["S", 0.1298, 0.9624, 0.1175], ["W", 0.6314, 0.6306, 0.058], ["S", 0.2962, 0.2965, 0.9985], ["S", 0.2976, 0.2972, 0.1176], ["W", 0.797, 0.9629, 0.0588], ["S", 0.4647, 0.6309, 0.9987], ["S", 0.4642, 0.6302, 0.1176], ["W", 0.6319, 0.1304, 0.0584], ["S", 0.2975, 0.797, 0.9984], ["S", 0.2967, 0.796, 0.1177], ["W", 0.7978, 0.4637, 0.0572], ["S", 0.4646, 0.1288, 0.9993], ["S", 0.4644, 0.1311, 0.1172], ["W", 0.9638, 0.7968, 0.0579], ["S", 0.6305, 0.4639, 0.998], ["S", 0.6314, 0.4635, 0.1172], ["W", 0.9645, 0.2972, 0.0577], ["S", 0.6314, 0.9638, 0.9988], ["S", 0.6301, 0.963, 0.1181], ["O", 0.8146, 0.721, 0.8853], ["O", 0.3452, 0.7105, 0.5364], ["O", 0.7211, 0.8845, 0.5765], ["O", 0.5533, 0.5512, 0.3682], ["O", 0.3179, 0.5716, 0.3718], ["Ta", 0.9426, 0.4072, 0.6668], ["Ta", 0.6662, 0.5554, 0.5283], ["O", 0.2361, 0.0214, 0.4131], ["O", 0.0408, 0.2533, 0.7946], ["O", 0.2526, 0.1085, 0.2239], ["O", 0.1313, 0.9244, 0.3128], ["O", 0.0546, 0.9441, 0.8706], ["Ta", 0.3844, 0.7668, 0.3659], ["O", 0.8716, 0.277, 0.6071], ["O", 0.3635, 0.7866, 0.6372], ["O", 0.9332, 0.1173, 0.5601], ["Ta", 0.0489, 0.622, 0.7863], ["Ta", 0.8632, 0.9861, 0.3407], ["Ta", 0.9668, 0.6277, 0.4988], ["O", 0.9102, 0.6731, 0.3623], ["O", 0.4894, 0.0132, 0.7184], ["O", 0.9819, 0.5379, 0.7257], ["O", 0.296, 0.2612, 0.6083], ["O", 0.7152, 0.5598, 0.2653], ["O", 0.1983, 0.8258, 0.7761], ["O", 0.3126, 0.0811, 0.8203], ["O", 0.9613, 0.7503, 0.7948], ["O", 0.3921, 0.5521, 0.6096], ["O", 0.2293, 0.7891, 0.369], ["Ta", 0.9567, 0.7518, 0.6273], ["O", 0.5816, 0.1445, 0.4251], ["O", 0.5098, 0.8641, 0.4157], ["Sc", 0.3962, 0.1815, 0.5711], ["O", 0.0236, 0.499, 0.4996], ["O", 0.8839, 0.5192, 0.8269], ["Ta", 0.1244, 0.9457, 0.8059], ["O", 0.3557, 0.2205, 0.5021], ["Ta", 0.6785, 0.0439, 0.4519], ["O", 0.8254, 0.7362, 0.5096], ["O", 0.7679, 0.4933, 0.4881], ["Ta", 0.3452, 0.5425, 0.5429], ["O", 0.9065, 0.2564, 0.7104], ["O", 0.5441, 0.7307, 0.6954], ["O", 0.1784, 0.3847, 0.5309], ["O", 0.0615, 0.0271, 0.7603], ["O", 0.0171, 0.6965, 0.564], ["O", 0.3115, 0.3411, 0.8116], ["Ta", 0.5319, 0.1941, 0.7123], ["O", 0.763, 0.9328, 0.4769], ["O", 0.6214, 0.1467, 0.324], ["Ta", 0.4452, 0.8974, 0.5708], ["O", 0.1041, 0.1903, 0.6867], ["O", 0.0698, 0.2834, 0.8954], ["O", 0.061, 0.0434, 0.4899], ["O", 0.12, 0.8275, 0.6636], ["O", 0.4759, 0.843, 0.3051], ["Ta", 0.6051, 0.0295, 0.2722], ["O", 0.8722, 0.5305, 0.6362], ["O", 0.335, 0.9756, 0.5687], ["O", 0.424, 0.2954, 0.4051], ["Ta", 0.1833, 0.3958, 0.8413], ["Ta", 0.2174, 0.1132, 0.2932], ["Ta", 0.9608, 0.1297, 0.7403], ["O", 0.4479, 0.9966, 0.2285], ["O", 0.5978, 0.4583, 0.8483], ["O", 0.7221, 0.3299, 0.6883], ["Ta", 0.8863, 0.936, 0.526], ["Ta", 0.6578, 0.4192, 0.6345], ["Ta", 0.7862, 0.0517, 0.6128], ["O", 0.7167, 0.1643, 0.2196], ["O", 0.6946, 0.6822, 0.7766], ["O", 0.8339, 0.7497, 0.6828], ["Sc", 0.9677, 0.312, 0.533], ["O", 0.555, 0.9771, 0.5119], ["Ta", 0.3556, 0.4168, 0.3732], ["Ta", 0.2972, 0.2866, 0.6768], ["O", 0.3232, 0.5166, 0.8864], ["O", 0.9686, 0.8996, 0.5901], ["Ta", 0.5414, 0.2282, 0.3714], ["O", 0.535, 0.4268, 0.6794], ["O", 0.5884, 0.3713, 0.5629], ["O", 0.7571, 0.7875, 0.329], ["O", 0.0398, 0.1077, 0.3076], ["O", 0.8175, 0.204, 0.4831], ["O", 0.1423, 0.5363, 0.8192], ["O", 0.1321, 0.4971, 0.6502], ["O", 0.4258, 0.2368, 0.9007], ["Ta", 0.4382, 0.2809, 0.8305], ["O", 0.4996, 0.5506, 0.5053], ["O", 0.7193, 0.6092, 0.597], ["Ta", 0.7736, 0.6169, 0.8303], ["O", 0.319, 0.4528, 0.7079], ["Ta", 0.7237, 0.8017, 0.7217], ["O", 0.3381, 0.1569, 0.7101], ["O", 0.5181, 0.2118, 0.635], ["Ta", 0.7278, 0.6012, 0.335], ["O", 0.8252, 0.9932, 0.6742], ["Sc", 0.2907, 0.8569, 0.7024], ["Ta", 0.3413, 0.6189, 0.6756], ["Ta", 0.2268, 0.1582, 0.4518], ["O", 0.9728, 0.9377, 0.388], ["O", 0.2975, 0.3233, 0.3133], ["O", 0.6835, 0.4085, 0.3563], ["O", 0.7605, 0.0009, 0.2824], ["O", 0.788, 0.0563, 0.3882], ["O", 0.5575, 0.2713, 0.7781], ["O", 0.2701, 0.6769, 0.7278], ["Ta", 0.0823, 0.8448, 0.3815], ["O", 0.0634, 0.7611, 0.4496], ["O", 0.7948, 0.9667, 0.7654], ["O", 0.2045, 0.3048, 0.4209], ["O", 0.3869, 0.1451, 0.3231], ["O", 0.6033, 0.0249, 0.6135], ["H", 0.3121, 0.0674, 0.2166], ["H", 0.8146, 0.1919, 0.2165], ["H", 0.4756, 0.0412, 0.1954], ["H", 0.7079, 0.4774, 0.2494], ["H", 0.9622, 0.8636, 0.8827], ["H", 0.9887, 0.1929, 0.8884], ["H", 0.3969, 0.5636, 0.911], ["H", 0.4924, 0.3122, 0.9222]]}, "definitions": "The barrier for holes is the channel's valence edge less the insulator's, and that for electrons is the insulator's conduction edge less the channel's. By our own rule, the glass's valence edge passes over one filled level for every 20 anions, which in oxides usually puts it 0.2 to 0.7 eV under the highest, and with nitrogen can put it further. Its conduction edge passes over up to as many empty levels that are spread over fewer than ten atoms.", "run_times": ["r²SCAN and HSE06 on the channel in our DFT code, 2 runs (3 to 12 atoms): 22 to 28 s each on 16 vCPUs (AMD EPYC, Intel Xeon).", "melt, quench and vibrations of the glass with PET-MAD, 6 runs (102 atoms): 1,667 to 2,326 s each on 4 vCPUs (AMD EPYC).", "r²SCAN relaxation of the glass in our DFT code, 6 runs (102 atoms): 134 to 610 s each on 16 vCPUs (AMD EPYC, Intel Xeon).", "levels of the glass in our DFT code, once with HSE06 and twice with dielectric-dependent PBE0, 6 runs (102 atoms): 219 to 523 s each on 16 vCPUs (AMD EPYC, Intel Xeon).", "melt and quench of the film with PET-MAD, 16 runs (121 atoms): 1,872 to 2,459 s each on 4 vCPUs (AMD EPYC).", "relaxation of the sheet on the film with PET-MAD and D3, 16 runs (157 atoms): 323 to 616 s each on 4 vCPUs (AMD EPYC).", "r²SCAN+rVV10 relaxation of the stack in our DFT code, 16 runs (157 atoms): 62 to 310 s each on 16 vCPUs (AMD EPYC, Intel Xeon)."]}